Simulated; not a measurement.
{"material": "amorphous SiO₂/largely crystalline HfO₂ with an oxide layer of 75% Dy and 25% Ti", "family": "dipole layers between amorphous silica and largely crystalline hafnia", "design": {"dopant": "Dy", "codopant": "Ti", "share": 25}, "added_cations_1e14_per_cm2": {"Dy": 5.44, "Ti": 1.81}, "method": "Learned potentials made this structure. NEP89 quenched the two films, and PET-MAD relaxed them, and then, with every mass set to 25 u, melted the middle of the stack at 5000 K, held it at 3200 K for 4.5 ps, cooled it to 1400 K in 9 ps and then to 100 K, and relaxed it. r²SCAN in our DFT code at 500 eV (PAW, Γ point, dipole correction) then relaxed it for up to 12 steps, towards 0.12 eV/Å. Atoms tagged 0 stayed where the potentials put them, and those tagged 2 moved as one body. The undoped stacks' and crystalline oxides' values were calculated beforehand in our DFT code, with the same PAW files. A threshold shift is the vacuum step of a blank, which is the same stack with a layer of HfO₂, less this stack's. The learned potential is poor for open 4f shells, so it melted Y in place of Dy, and only the DFT relaxation tells the two apart. There Dy is trivalent, with its 4f electrons held in the core, so their levels are left out of the gap.", "check_against_measurements": "This method missed its check: for six elements, differences between mean shifts were 0.32 V off, where 0.25 was allowed and predicting no change gives 0.44. That supports a large change's direction, and not its size. The other quantities are unchecked. Measured with Dy alone, in other stacks: about −0.25 V from a 1 nm cap, of which an unknown share reached the interface (Van Elshocht et al., Journal of Vacuum Science and Technology B 27, 209, 2009). Measured with Ti alone, in other stacks: about +0.25 V for 1 nm of its oxide (Maeng et al., Applied Physics Letters 96, 082905, 2010).", "limits": "There is no silicon channel, gate metal or fixed charge, and the layer was put at the interface by hand. The potentials have no explicit long-range electrostatics. PET-MAD's energies favour large dipoles more than r²SCAN's do, so it probably exaggerates differences between layers. The slab's free faces can set its gap. The melt's height is fixed by an assumed volume for each oxide, which the added thickness mostly repeats.", "note": "This is one small glass. Its step scatters from glass to glass by 0.6 to 1.2 V, depending on the layer, so only the mean of many is a prediction. A state's shares are as our DFT code divides it among the atoms, and another division would give other shares.", "caution": "Some of these results are doubtful; see the notes after them.", "zero_of_the_shifts": "The blank only adds HfO₂ to HfO₂, which should shift nothing, yet its vacuum step lies 0.26 ± 0.05 V from that of the stack with no layer, for an unknown cause. So the zero of these shifts is unsure by about that much, and those from the blank were mostly more negative than the measured ones. This layer's mean shift is negative from the blank and positive from the stack with no layer, so the calculation doesn't show which way it moves a threshold.", "threshold_shift_of_all_cells_V": {"mean": -0.188, "standard_error": 0.069, "cells": 127, "mean_from_the_stack_with_no_layer": 0.077}, "r2SCAN": {"vacuum_step_hafnia_less_silica_eV": -1.389, "slab_gap_eV": 3.637, "highest_filled_state_shares": {"O": 0.95, "Si": 0.0, "Hf": 0.05, "Ti": 0.0, "Dy": 0.0}, "lowest_empty_state_shares": {"O": 0.23, "Si": 0.01, "Hf": 0.05, "Ti": 0.7, "Dy": 0.02}, "threshold_shift_V": 0.592, "largest_force_left_eV_per_angstrom": 0.396, "dopants": {"Dy": {"effective_coordination_number": 6.05, "oxygen_bond_angstrom": 2.289, "share_of_its_oxygens_on_Si": 0.45, "share_of_its_oxygens_on_Hf": 0.64}, "Ti": {"effective_coordination_number": 4.13, "oxygen_bond_angstrom": 1.862, "share_of_its_oxygens_on_Si": 0.2, "share_of_its_oxygens_on_Hf": 0.7}}, "Si_O_Si_bridges": 42, "oxygens_on_one_Si": 13, "O_O_bonds": 0}, "structure_from_the_learned_potentials": {"cell_angstrom": [10.5, 10.5, 29.0], "elements": "O Si O O Si O O O Si O O O Si Si O O Si O O Si Si Si O O O O O O O Si Si O O Si O Si Si O Si O O O O O O O Si O O Si O Si O Si O Si O O O Si O O O Si O O Si Si O O O O O O Hf O O Hf O Hf O Hf O O Hf O O O O O O Hf O O Hf Hf O O Hf O Hf O O O O O O Hf Hf Hf O Hf O Hf Hf O Hf O O O O Hf O O O Hf Hf O O Hf O O O Hf O O Hf O O O Hf O O O O O O O O Ti O O O Dy O Dy Dy Ti Dy O Dy Dy O O O", "tags": "111010011110011110000000011011011100110100001000111110100110100100001011222122221211212122112121111122112111112221121122112212211222121112221221111111111111111111111", "positions_angstrom": [[1.656, 5.613, 12.474], [1.834, 7.228, 12.132], [6.009, 6.192, 9.164], [5.727, 4.44, 7.411], [4.665, 7.01, 11.909], [9.86, 3.636, 6.011], [4.069, 10.345, 7.75], [7.574, 8.029, 10.597], [0.467, 2.701, 14.17], [6.904, 3.828, 9.82], [3.348, 7.531, 12.666], [3.89, 1.062, 5.408], [5.192, 7.603, 6.195], [4.769, 0.615, 11.361], [0.688, 4.983, 10.249], [3.18, 5.763, 9.177], [1.584, 6.089, 9.434], [2.062, 2.992, 5.76], [9.553, 6.292, 6.169], [6.739, 4.906, 8.569], [4.602, 10.347, 6.205], [10.162, 10.208, 6.637], [0.714, 2.523, 7.948], [4.682, 3.587, 5.323], [3.867, 2.398, 7.666], [9.78, 6.162, 12.607], [2.605, 2.902, 11.536], [0.279, 1.008, 5.84], [8.973, 2.319, 9.381], [8.591, 8.741, 9.485], [3.622, 2.554, 6.046], [1.589, 7.362, 10.508], [5.295, 1.593, 12.474], [6.779, 8.862, 11.748], [6.201, 0.14, 6.372], [4.479, 6.776, 9.039], [2.476, 4.129, 16.179], [0.58, 1.377, 10.504], [4.22, 1.172, 8.692], [3.48, 5.142, 15.399], [7.399, 4.626, 5.435], [4.439, 8.884, 5.498], [8.222, 4.952, 7.882], [5.248, 6.187, 5.401], [5.239, 1.27, 9.896], [1.017, 6.368, 7.877], [5.783, 4.693, 5.819], [9.318, 7.638, 8.505], [9.935, 2.628, 15.401], [0.061, 4.9, 11.832], [2.726, 1.213, 9.339], [2.236, 1.533, 10.825], [0.788, 1.196, 13.634], [8.778, 4.847, 6.336], [5.54, 9.724, 11.259], [7.301, 9.563, 6.875], [8.658, 9.953, 6.096], [0.149, 3.58, 12.837], [0.92, 8.225, 13.018], [10.303, 7.266, 7.261], [8.0, 2.039, 11.803], [10.142, 0.188, 8.191], [4.367, 7.405, 7.566], [8.2, 3.128, 10.569], [7.586, 9.566, 8.478], [0.325, 8.695, 6.607], [10.347, 1.604, 8.959], [0.586, 2.57, 6.332], [8.943, 4.438, 11.202], [6.732, 8.081, 6.472], [9.492, 9.616, 10.465], [4.456, 7.608, 10.407], [8.658, 9.65, 21.662], [5.159, 6.927, 21.862], [1.659, 8.401, 23.247], [6.686, 5.682, 15.593], [3.4, 2.005, 23.671], [10.405, 0.565, 22.141], [5.152, 4.398, 21.665], [10.405, 5.814, 22.148], [0.67, 8.094, 15.852], [5.161, 8.4, 23.252], [1.318, 2.529, 19.065], [3.487, 2.966, 16.792], [6.906, 0.563, 22.148], [3.566, 0.36, 19.856], [6.904, 2.003, 23.676], [6.737, 3.016, 16.64], [10.409, 9.696, 23.614], [1.656, 6.926, 21.859], [5.203, 5.383, 17.794], [7.086, 1.776, 18.158], [1.655, 1.677, 21.855], [1.813, 3.418, 14.829], [8.653, 3.15, 23.252], [3.044, 1.612, 18.345], [3.446, 10.085, 15.537], [4.599, 8.633, 17.949], [7.824, 9.366, 14.854], [5.257, 0.682, 17.803], [1.653, 3.149, 23.248], [6.912, 9.696, 23.625], [9.92, 5.968, 15.395], [8.564, 0.342, 17.891], [3.408, 7.257, 23.671], [6.874, 0.476, 19.96], [3.369, 5.658, 20.02], [6.763, 2.214, 13.626], [10.341, 1.394, 18.255], [5.132, 4.576, 19.59], [10.405, 2.002, 23.672], [3.406, 5.814, 22.146], [8.658, 6.927, 21.86], [5.319, 4.352, 15.989], [1.806, 4.472, 19.482], [8.655, 1.68, 21.859], [9.976, 7.214, 17.174], [9.982, 8.18, 18.92], [3.411, 9.699, 23.623], [10.41, 7.254, 23.676], [10.44, 5.211, 19.908], [8.675, 9.475, 19.531], [5.164, 9.648, 21.666], [5.156, 1.676, 21.862], [7.799, 3.921, 13.879], [8.66, 8.4, 23.249], [6.906, 5.812, 22.15], [1.419, 0.677, 17.235], [8.442, 8.26, 16.58], [3.406, 0.563, 22.145], [6.896, 4.445, 23.626], [1.662, 9.648, 21.662], [1.608, 4.763, 17.404], [5.153, 3.151, 23.251], [6.892, 5.7, 20.047], [9.003, 2.963, 18.245], [5.279, 9.744, 19.54], [8.647, 4.4, 21.668], [6.91, 7.253, 23.677], [1.653, 4.398, 21.665], [8.504, 4.572, 19.499], [10.398, 4.445, 23.622], [3.402, 4.448, 23.623], [6.926, 8.494, 19.202], [6.748, 3.233, 19.457], [7.654, 9.78, 12.73], [4.97, 5.444, 12.128], [8.548, 5.719, 17.82], [5.173, 3.346, 14.249], [10.058, 7.39, 14.155], [3.679, 3.182, 19.42], [8.242, 7.521, 13.955], [10.166, 0.451, 19.955], [1.306, 10.067, 15.177], [3.157, 0.372, 11.598], [6.554, 7.139, 17.369], [8.607, 4.273, 15.946], [4.824, 9.745, 16.5], [9.654, 0.257, 12.213], [7.162, 0.77, 14.925], [7.553, 5.755, 12.794], [3.417, 4.129, 13.059], [6.029, 8.688, 15.69], [9.738, 9.612, 14.333], [6.044, 7.632, 12.566]]}, "structure_after_r2SCAN": {"cell_angstrom": [10.5, 10.5, 29.0], "elements": "O Si O O Si O O O Si O O O Si Si O O Si O O Si Si Si O O O O O O O Si Si O O Si O Si Si O Si O O O O O O O Si O O Si O Si O Si O Si O O O Si O O O Si O O Si Si O O O O O O Hf O O Hf O Hf O Hf O O Hf O O O O O O Hf O O Hf Hf O O Hf O Hf O O O O O O Hf Hf Hf O Hf O Hf Hf O Hf O O O O Hf O O O Hf Hf O O Hf O O O Hf O O Hf O O O Hf O O O O O O O O Ti O O O Dy O Dy Dy Ti Dy O Dy Dy O O O", "tags": "111010011110011110000000011011011100110100001000111110100110100100001011222122221211212122112121111122112111112221121122112212211222121112221221111111111111111111111", "positions_angstrom": [[1.563, 5.854, 12.366], [1.809, 7.43, 11.954], [6.013, 6.198, 9.177], [5.727, 4.44, 7.411], [4.674, 7.295, 11.808], [9.86, 3.636, 6.011], [4.069, 10.345, 7.75], [7.621, 8.076, 10.695], [0.603, 2.807, 13.88], [6.842, 3.796, 9.777], [3.306, 7.747, 12.52], [3.89, 1.062, 5.408], [5.192, 7.603, 6.195], [4.802, 0.65, 11.339], [0.714, 5.032, 10.167], [3.2, 5.762, 9.238], [1.604, 6.138, 9.384], [2.062, 2.992, 5.76], [9.553, 6.292, 6.169], [6.739, 4.906, 8.569], [4.602, 10.347, 6.205], [10.162, 10.208, 6.637], [0.714, 2.523, 7.948], [4.682, 3.587, 5.323], [3.867, 2.398, 7.666], [9.7, 6.323, 12.356], [2.661, 2.948, 11.292], [0.279, 1.008, 5.84], [8.96, 2.303, 9.365], [8.594, 8.75, 9.492], [3.622, 2.554, 6.046], [1.574, 7.49, 10.34], [5.383, 1.378, 12.596], [6.844, 9.064, 11.771], [6.201, 0.14, 6.372], [4.479, 6.776, 9.039], [2.507, 4.606, 15.659], [0.591, 1.407, 10.47], [4.22, 1.172, 8.692], [3.464, 5.56, 14.758], [7.399, 4.626, 5.435], [4.439, 8.884, 5.498], [8.222, 4.952, 7.882], [5.248, 6.187, 5.401], [5.169, 1.461, 9.93], [1.017, 6.368, 7.877], [5.783, 4.693, 5.819], [9.318, 7.638, 8.505], [10.09, 2.661, 15.161], [-0.065, 5.017, 11.644], [2.704, 1.08, 9.295], [2.25, 1.514, 10.76], [1.024, 1.37, 13.292], [8.778, 4.847, 6.336], [5.676, 9.844, 11.015], [7.301, 9.563, 6.875], [8.658, 9.953, 6.096], [0.087, 3.705, 12.634], [0.913, 8.49, 12.794], [10.303, 7.266, 7.261], [7.964, 2.116, 11.751], [10.142, 0.188, 8.191], [4.367, 7.405, 7.566], [8.171, 3.171, 10.51], [7.586, 9.566, 8.478], [0.325, 8.695, 6.607], [10.347, 1.604, 8.959], [0.586, 2.57, 6.332], [8.908, 4.544, 10.982], [6.732, 8.081, 6.472], [9.473, 9.676, 10.444], [4.451, 7.788, 10.278], [8.593, 10.022, 20.875], [5.093, 7.299, 21.074], [1.594, 8.773, 22.46], [6.781, 5.973, 14.895], [3.335, 2.377, 22.884], [10.34, 0.937, 21.354], [5.086, 4.77, 20.877], [10.34, 6.186, 21.361], [0.677, 8.2, 15.53], [5.096, 8.772, 22.464], [1.209, 2.887, 18.071], [3.562, 3.524, 16.331], [6.841, 0.935, 21.361], [3.477, 0.669, 19.165], [6.839, 2.375, 22.889], [6.661, 3.283, 15.774], [10.343, 10.068, 22.827], [1.591, 7.298, 21.072], [5.163, 5.731, 17.114], [7.045, 1.919, 17.26], [1.59, 2.049, 21.068], [1.861, 3.685, 14.452], [8.587, 3.522, 22.465], [3.044, 1.898, 17.643], [3.724, 10.242, 14.693], [4.712, 9.017, 17.227], [8.091, 9.663, 14.92], [5.092, 1.084, 17.144], [1.588, 3.521, 22.461], [6.846, 10.068, 22.837], [10.049, 6.029, 15.06], [8.582, 0.471, 16.953], [3.343, 7.629, 22.884], [6.877, 0.848, 19.116], [3.309, 5.961, 19.243], [6.661, 2.404, 13.635], [10.353, 1.647, 17.258], [5.014, 4.772, 18.838], [10.34, 2.374, 22.885], [3.341, 6.186, 21.359], [8.592, 7.299, 21.073], [5.308, 4.798, 15.335], [1.755, 4.725, 18.8], [8.59, 2.052, 21.072], [10.185, 7.18, 16.97], [10.141, 8.338, 18.577], [3.345, 10.071, 22.835], [10.344, 7.626, 22.888], [10.353, 5.53, 19.051], [8.749, 9.706, 18.729], [5.098, 10.019, 20.879], [5.091, 2.048, 21.075], [7.821, 4.04, 13.479], [8.594, 8.772, 22.462], [6.84, 6.184, 21.362], [1.583, 0.853, 16.515], [8.615, 8.405, 16.48], [3.34, 0.935, 21.358], [6.831, 4.817, 22.838], [1.597, 10.02, 20.874], [1.605, 5.352, 16.79], [5.087, 3.523, 22.463], [6.796, 5.94, 19.27], [8.876, 3.137, 17.488], [5.238, 10.125, 18.797], [8.582, 4.771, 20.88], [6.845, 7.625, 22.889], [1.588, 4.77, 20.878], [8.364, 4.705, 18.793], [10.333, 4.817, 22.834], [3.336, 4.82, 22.835], [6.906, 8.823, 18.709], [6.59, 3.481, 18.502], [7.651, 10.031, 12.765], [5.024, 5.734, 11.943], [8.46, 5.898, 17.206], [5.078, 3.617, 13.698], [10.14, 7.463, 13.932], [3.493, 3.42, 18.928], [8.416, 7.852, 13.821], [10.081, 0.793, 19.072], [1.555, 10.035, 14.584], [3.19, 0.404, 11.595], [6.592, 7.421, 16.997], [8.651, 4.437, 15.439], [5.099, 10.108, 15.693], [9.621, 0.478, 12.086], [6.756, 0.836, 15.12], [7.468, 6.047, 12.656], [3.343, 4.428, 12.6], [6.246, 8.778, 15.232], [9.843, 10.153, 14.204], [5.979, 7.923, 12.585]]}, "notes_on_the_results": {"known_limit": "Where our DFT code holds a lanthanide's 4f shell in the core, it uses pslibrary's PAW files with an added f projector. That projector was set by agreement with VASP, so a repeat in VASP isn't wholly independent. "}, "run_times": ["melt and quench of 2 cells with the learned potential PET-MAD, 64 runs (165 atoms): 1,990 to 5,839 s each on 4 vCPUs (AMD EPYC, Intel Xeon).", "r²SCAN relaxation in our DFT code, 128 runs (165 atoms): 114 to 1,464 s each on 16 vCPUs (AMD EPYC, Intel Xeon).", "HSE06 single point in our DFT code, 4 runs (165 atoms): 517 to 882 s each on 16 vCPUs (AMD EPYC)."]}